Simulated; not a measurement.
{"formula": "Sc8CP3S4", "space_group": "R-3m", "property": "plasma frequency and Fermi velocity", "method": {"name": "r²SCAN", "program": "The DFT code and BoltzTraP2 26.3.1", "known_error": "In our tests on 28 metals, its plasma frequencies missed the measured ones by 13% in the median and were mostly too high, most of all in the magnets Fe and FeSn, at 1.7 and 2.6 times the measured."}, "notes": ["BoltzTraP2 interpolated the bands from 231 irreducible k-points. The sums over the Fermi surface are at 300 K, without spin–orbit coupling. The plasma frequency is Drude's, unscreened. All electrons are taken to have one mean free path λ, which isn't calculated. Correlations that make electrons heavier are left out."], "structure": {"cell": {"a": 7.335, "c": 18.099}, "sites": [["Sc", "6c", 0, 0, 0.2528], ["Sc", "18h", 0.1553, 0.8447, 0.0754], ["C", "3a", 0, 0, 0], ["P", "9e", 0.5, 0, 0], ["S", "3b", 0, 0, 0.5], ["S", "9d", 0.5, 0, 0.5]], "relaxed_in": "r²SCAN", "starting_structure": "a calculated one from the Alexandria database"}, "values": {"plasma_frequency_eV": 4.23, "rms_fermi_velocity_1e5_m_per_s": 6.19, "resistivity_times_mean_free_path_1e-16_ohm_m2": 17.6, "lowest_plasma_frequency_eV": 3.9, "highest_plasma_frequency_eV": 4.39, "resistivity_times_mean_free_path_along_best_axis_1e-16_ohm_m2": 16.6, "resistivity_times_mean_free_path_along_worst_axis_1e-16_ohm_m2": 19.9}, "ground_state": {"method": "r²SCAN", "program": "dft", "energy_above_hull_meV_per_atom": 28, "magnetic_order": "none"}, "notes_on_the_results": {"notes": ["The plasma frequency is 4.39 eV in the ab plane and 3.90 along c, with a root mean square of 4.23. On their own k-mesh, these sums have 0.31 states per eV and atom at the Fermi level.", "The resistivity times λ is 16.6 × 10⁻¹⁶ Ω m² in the ab plane and 19.9 along c, with a harmonic mean of 17.6."]}, "run_times": {"this_property": ["r²SCAN single point with band energies, 5 runs (16 atoms, 196 k-points): from 7 s (bands at 40 k-points) to 35 s (bands at 320 k-points) on 16 vCPUs (AMD EPYC), summing to 1.8 min.", "BoltzTraP2, band interpolation and Boltzmann transport, 3 runs (16 atoms, 6 bands): from 3 s (231 irreducible k-points) to 5 s (85 irreducible k-points) on 4 vCPUs (AMD EPYC), summing to 12 s.", "Together these used 30 vCPU-minutes."]}}